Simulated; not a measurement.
{"formula": "CaFe12B6", "space_group": "R-3m", "property": "electric field gradients and quadrupole couplings", "method": {"name": "r²SCAN", "program": "dft", "known_error": "In our tests on 74 crystals, none a known magnet or with a U, 83 quadrupole couplings lay typically 10% from the measured ones, but small ones can be far off, and in four salts with nearly degenerate d orbitals Fe's Mössbauer splittings were mostly 1.6 to 3 times too large."}, "notes": ["The gradients are for atoms at rest. Vzz is the tensor's principal value of largest size. A coupling is the size of eQVzz/h, for the isotope's tabulated quadrupole moment Q (Stone, IAEA, INDC(NDS)-0833, 2021). A site's number counts its element's sites in the structure's order.", "The gradients are those of the magnetic state, whose order, uneven filling of the orbitals or slight distortion can give a site a gradient or an asymmetry that the structure's symmetry forbids. Where it makes a site's atoms differ, the largest is given. An NQR line leaves out the hyperfine field of that order, which would split it.", "The remaining notes are on the crystal's structure and ground state.", "r²SCAN puts the magnetic metals Cr, Fe and Co too low in energy beside many of their compounds, so one that has been made can seem unstable, most of all where that element is among its competing phases.", "r²SCAN can give a metal moments that are too large, or that the real one lacks, and can choose the wrong order."], "caution": "Some of these results are doubtful; see the notes after them.", "values": {"sites": {"Ca": {"Vzz_1e21_V_per_m2": -2.14, "asymmetry": 0.0, "isotope": "43Ca", "quadrupole_coupling_size_MHz": 2.11, "highest_NQR_line_MHz": 0.452}, "Fe1": {"Vzz_1e21_V_per_m2": 4.62, "asymmetry": 0.43}, "Fe2": {"Vzz_1e21_V_per_m2": 2.4, "asymmetry": 0.16}, "B": {"Vzz_1e21_V_per_m2": 0.92, "asymmetry": 0.5, "Vzz_axis": "at 70° to its shortest bond (to Fe)", "isotope": "11B", "quadrupole_coupling_size_MHz": 0.901, "highest_NQR_line_MHz": 0.469}}}, "structure": {"cell": {"a": 9.671, "c": 7.417}, "sites": [["Ca", "3a", 0, 0, 0], ["Fe", "18g", 0.3739, 0, 0.5], ["Fe", "18h", 0.0892, 0.9108, 0.3599], ["B", "18h", 0.1529, 0.8471, 0.611]], "relaxed_in": "r²SCAN", "starting_structure": "a guess, made by putting other elements into another crystal's structure, and relaxing or resizing it with learned potentials"}, "ground_state": {"method": "r²SCAN", "program": "dft", "energy_above_hull_meV_per_atom": 92, "magnetic_order": "ferromagnetic"}, "notes_on_the_results": {"notes": ["By Löwdin's projections, B's p orbital along the axis of Vzz holds 0.93 electrons, and the two across it 1.00 each on average. These counts move charge from anions to cations, so they compare only between sites with like neighbours, and to about 0.03 electron. In our tests an imbalance of under 0.2 electron followed the gradient poorly.", "At Ca, Fe1 and Fe2, a coarser mesh of k-points may change the gradient by up to a quarter, or by 0.04 × 10²¹ V/m² where it is small."]}, "run_times": {"this_property": ["r²SCAN single point with electric field gradients, 2 runs (19 atoms, spin-polarised): 73 s (400 k-points) and 2.7 min (11×11×11 k-mesh) on 16 vCPUs (Intel Xeon).", "r²SCAN single point (19 atoms, 400 k-points, spin-polarised): 44 s on 16 vCPUs (AMD EPYC).", "Together these used 75 vCPU-minutes."]}}